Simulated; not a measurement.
{"series": "an adatom's exchange into the top layer, as the crystal changes (dopant: Ga; its sublattice: cation sites; face: (110); cover: none)", "what_changes": "the crystal", "about": "These values are gathered from the members' own records, and the series may have further members that aren't given here. A pair of members is compared in the methods that have both. The methods disagree on it if two put it in opposite orders, each by more than any stated margin, and it's otherwise too close to tell if one is within that margin. Signs are counted likewise. A percentage is null where the mean size is within the margin. Agreement between methods doesn't show that they're right.", "quantities": [{"quantity": "the barrier from the lowest earlier minimum on the surface to the saddle, in eV", "methods_and_checks": ["Plane-wave PAW DFT on slabs in the DFT code, with no zero-point terms. A learned potential proposed the structures, r²SCAN+rVV10 converged them, and any other method is a single point on those. This sort of step hasn't been checked against measurements. Where 17 of our saddles' energies from the gas were set against experiments, mostly for small molecules on silicon and metals, r²SCAN+rVV10 was off by 0.38 eV on average (70% of their mean size), and too low in 16. On the same structures the error was 0.30 eV (55%) in rev-vdW-DF2, 0.28 eV (51%) in RPBE. RPBE has no dispersion term, so can put a state that dispersion binds, as it does a large adsorbed molecule, far too high. The methods' agreement is therefore also counted without it."], "members": [{"member": "AlAs", "r²SCAN+rVV10": 1.44, "HSE06-D3(BJ)": 1.48, "rev-vdW-DF2": 1.33, "RPBE": 1.35}, {"member": "InAs", "r²SCAN+rVV10": 0.9, "HSE06-D3(BJ)": 0.98, "rev-vdW-DF2": 0.86, "RPBE": 0.88}, {"member": "InP", "r²SCAN+rVV10": 1.02, "HSE06-D3(BJ)": 1.12, "rev-vdW-DF2": 1.02, "RPBE": 1.05}], "agreement": {"margin": 0.03, "all methods but RPBE": {"on_each_member's_sign": {"agree": 3, "disagree": 0}, "on_each_pair's_order": {"agree": 3, "disagree": 0}}, "all methods": {"on_each_member's_sign": {"agree": 3, "disagree": 0}, "on_each_pair's_order": {"agree": 3, "disagree": 0}}, "HSE06-D3(BJ) against r²SCAN+rVV10": {"on_each_member's_sign": {"agree": 3, "disagree": 0}, "on_each_pair's_order": {"agree": 3, "disagree": 0}, "mean_difference": 0.0733, "mean_absolute_difference_as_percent_of_the_mean_size": 6.5, "mean_absolute_difference_in_changes_between_members_as_percent_of_their_mean_size": 11.1}, "rev-vdW-DF2 against r²SCAN+rVV10": {"on_each_member's_sign": {"agree": 3, "disagree": 0}, "on_each_pair's_order": {"agree": 3, "disagree": 0}, "mean_difference": -0.05, "mean_absolute_difference_as_percent_of_the_mean_size": 4.5, "mean_absolute_difference_in_changes_between_members_as_percent_of_their_mean_size": 20.4}, "RPBE against r²SCAN+rVV10": {"on_each_member's_sign": {"agree": 3, "disagree": 0}, "on_each_pair's_order": {"agree": 3, "disagree": 0}, "mean_difference": -0.0267, "mean_absolute_difference_as_percent_of_the_mean_size": 4.2, "mean_absolute_difference_in_changes_between_members_as_percent_of_their_mean_size": 22.2}}}, {"quantity": "the largest rise on the whole way from the reactants to the products, any desorption included, in eV", "methods_and_checks": ["Plane-wave PAW DFT on slabs in the DFT code, with no zero-point terms. A learned potential proposed the structures, r²SCAN+rVV10 converged them, and any other method is a single point on those. This sort of step hasn't been checked against measurements. Where 17 of our saddles' energies from the gas were set against experiments, mostly for small molecules on silicon and metals, r²SCAN+rVV10 was off by 0.38 eV on average (70% of their mean size), and too low in 16. On the same structures the error was 0.30 eV (55%) in rev-vdW-DF2, 0.28 eV (51%) in RPBE. RPBE has no dispersion term, so can put a state that dispersion binds, as it does a large adsorbed molecule, far too high. The methods' agreement is therefore also counted without it."], "members": [{"member": "AlAs", "r²SCAN+rVV10": 1.44, "HSE06-D3(BJ)": 1.48, "rev-vdW-DF2": 1.33, "RPBE": 1.35}, {"member": "InAs", "r²SCAN+rVV10": 0.9, "HSE06-D3(BJ)": 0.98, "rev-vdW-DF2": 0.86, "RPBE": 0.88}, {"member": "InP", "r²SCAN+rVV10": 1.02, "HSE06-D3(BJ)": 1.12, "rev-vdW-DF2": 1.02, "RPBE": 1.05}], "agreement": {"margin": 0.03, "all methods but RPBE": {"on_each_member's_sign": {"agree": 3, "disagree": 0}, "on_each_pair's_order": {"agree": 3, "disagree": 0}}, "all methods": {"on_each_member's_sign": {"agree": 3, "disagree": 0}, "on_each_pair's_order": {"agree": 3, "disagree": 0}}, "HSE06-D3(BJ) against r²SCAN+rVV10": {"on_each_member's_sign": {"agree": 3, "disagree": 0}, "on_each_pair's_order": {"agree": 3, "disagree": 0}, "mean_difference": 0.0733, "mean_absolute_difference_as_percent_of_the_mean_size": 6.5, "mean_absolute_difference_in_changes_between_members_as_percent_of_their_mean_size": 11.1}, "rev-vdW-DF2 against r²SCAN+rVV10": {"on_each_member's_sign": {"agree": 3, "disagree": 0}, "on_each_pair's_order": {"agree": 3, "disagree": 0}, "mean_difference": -0.05, "mean_absolute_difference_as_percent_of_the_mean_size": 4.5, "mean_absolute_difference_in_changes_between_members_as_percent_of_their_mean_size": 20.4}, "RPBE against r²SCAN+rVV10": {"on_each_member's_sign": {"agree": 3, "disagree": 0}, "on_each_pair's_order": {"agree": 3, "disagree": 0}, "mean_difference": -0.0267, "mean_absolute_difference_as_percent_of_the_mean_size": 4.2, "mean_absolute_difference_in_changes_between_members_as_percent_of_their_mean_size": 22.2}}}, {"quantity": "the reaction energy, in eV", "methods_and_checks": ["Plane-wave PAW DFT on slabs in the DFT code, with no zero-point terms. A learned potential proposed the structures, r²SCAN+rVV10 converged them, and any other method is a single point on those. This sort of step hasn't been checked against measurements. Where 17 of our saddles' energies from the gas were set against experiments, mostly for small molecules on silicon and metals, r²SCAN+rVV10 was off by 0.38 eV on average (70% of their mean size), and too low in 16. On the same structures the error was 0.30 eV (55%) in rev-vdW-DF2, 0.28 eV (51%) in RPBE. RPBE has no dispersion term, so can put a state that dispersion binds, as it does a large adsorbed molecule, far too high. The methods' agreement is therefore also counted without it."], "members": [{"member": "AlAs", "r²SCAN+rVV10": 0.64, "HSE06-D3(BJ)": 0.62, "rev-vdW-DF2": 0.69, "RPBE": 0.62}, {"member": "InAs", "r²SCAN+rVV10": -0.44, "HSE06-D3(BJ)": -0.4, "rev-vdW-DF2": -0.39, "RPBE": -0.47}, {"member": "InP", "r²SCAN+rVV10": -0.64, "HSE06-D3(BJ)": -0.58, "rev-vdW-DF2": -0.57, "RPBE": -0.64}], "agreement": {"margin": 0.03, "all methods but RPBE": {"on_each_member's_sign": {"agree": 3, "disagree": 0}, "on_each_pair's_order": {"agree": 3, "disagree": 0}}, "all methods": {"on_each_member's_sign": {"agree": 3, "disagree": 0}, "on_each_pair's_order": {"agree": 3, "disagree": 0}}, "HSE06-D3(BJ) against r²SCAN+rVV10": {"on_each_member's_sign": {"agree": 3, "disagree": 0}, "on_each_pair's_order": {"agree": 3, "disagree": 0}, "mean_difference": 0.0267, "mean_absolute_difference_as_percent_of_the_mean_size": 7.0, "mean_absolute_difference_in_changes_between_members_as_percent_of_their_mean_size": 6.3}, "rev-vdW-DF2 against r²SCAN+rVV10": {"on_each_member's_sign": {"agree": 3, "disagree": 0}, "on_each_pair's_order": {"agree": 3, "disagree": 0}, "mean_difference": 0.0567, "mean_absolute_difference_as_percent_of_the_mean_size": 9.9, "mean_absolute_difference_in_changes_between_members_as_percent_of_their_mean_size": 1.6}, "RPBE against r²SCAN+rVV10": {"on_each_member's_sign": {"agree": 3, "disagree": 0}, "on_each_pair's_order": {"agree": 3, "disagree": 0}, "mean_difference": -0.0167, "mean_absolute_difference_as_percent_of_the_mean_size": 2.9, "mean_absolute_difference_in_changes_between_members_as_percent_of_their_mean_size": 2.3}}}]}